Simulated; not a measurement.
{"formula": "Sn3SeS3", "space_group": "P2_1/m", "property": "lattice thermal conductivity", "of": {"temperature_K": 300}, "method": {"name": "the phonons' Boltzmann equation with three-phonon, four-phonon and isotope scattering but none by electrons, and wave-like tunnelling between branches, on forces from r²SCAN+rVV10", "program": "The DFT code, phono3py 4.13 and FourPhonon 1.3, with our own scripts for the force constants", "known_error": "In our test of r²SCAN+rVV10 near 300 K on 14 crystals of layers or chains, and none of molecules, it was typically a factor of 1.4 from the measured value, and mostly too high. None of those was a metal or a magnet, or held hydrogen."}, "notes": ["Se and S are ordered here on sites with like surroundings, over which a real sample may mix them at random. The conductivity is the ordered model's. Scattering by disorder is left out, so the disordered alloy's may be several times lower, above all where it mixes unlike masses.", "The conductivity is a mean over directions, for the perfect lattice as it is at 0 K, whether or not that survives to this temperature.", "The force constants were fitted to the forces in 100 randomly displaced supercells, without the long-range forces of Born charges, which need a gap.", "The strongest bonds set the cubic forces' share, which says little of a loosely held atom.", "The carriers' medians are weighted by the heat that each mode carries, and that of the free path needn't be the product of the other two. These medians follow whichever modes still carry the heat, so more scattering can raise them.", "Branches are counted from the lowest at each wavevector.", "The phonons' mesh has 595 wavevectors, and a listed mode's share of the heat is that of all its equivalent wavevectors together. The modes nearest Γ also stand for the longer waves that the mesh misses, so their shares, and those of the lowest frequencies, depend on the mesh. The four-phonon rates are sampled at random, so the lifetime and share of a mode that is scattered mostly that way can be far off.", "Tunnelling between branches is in the conductivity, and is left out of the shares of the heat and of the medians.", "An element's sites are numbered in the order in which the structure lists them.", "The heat capacity and the diffusivity too are the vibrations' alone.", "The supercells' electrons are smeared by 0.2 eV, which weakens any anomaly that comes from the Fermi surface.", "Wavevectors q are in the reciprocal axes of the conventional cell.", "The values leave out spin–orbit coupling."], "caution": "Some of these results are doubtful; see the notes after them.", "structure": {"cell": {"a": 9.142, "b": 3.786, "c": 10.773, "beta": 101.72}, "sites": [["Sn", "2e", 0.0626, 0.25, 0.139], ["Sn", "2e", 0.6537, 0.25, 0.6153], ["Sn", "2e", 0.6344, 0.25, 0.1332], ["Se", "2e", 0.7164, 0.25, 0.8657], ["S", "2e", 0.1806, 0.25, 0.7977], ["S", "2e", 0.1585, 0.25, 0.3907], ["S", "2e", 0.5499, 0.25, 0.3775]], "relaxed_in": "r²SCAN+rVV10", "starting_structure": "a calculated one from the Alexandria database"}, "values": {"conductivity_W_per_m_K": 0.89, "conductivity_by_axis_W_per_m_K": {"a": null, "b": 1.8, "c": null}, "principal_conductivities_W_per_m_K": [null, null, 1.8], "isotopically_pure_conductivity_W_per_m_K": 0.9, "conductivity_in_100_nm_grains_W_per_m_K": 0.77, "frequency_below_which_heat_is_carried_in_100_nm_grains_cm-1": {"50%": 47, "90%": 152}, "percent_of_heat_by_the_lowest_three_branches_in_100_nm_grains": 41, "lattice_thermal_diffusivity_mm2_per_s": 0.59, "isochoric_heat_capacity_MJ_per_m3_K": 1.5, "heat_carriers": {"median_free_path_nm": 5.9, "median_speed_km_per_s": 1.5, "median_lifetime_ps": 4.1, "percent_of_heat_capacity_that_carries_half_the_heat": 2.2}, "frequency_below_which_heat_is_carried_cm-1": {"50%": 38, "90%": 137}, "percent_of_heat_by_frequency_cm-1": {"0 to 25": 32, "25 to 50": 29, "50 to 75": 16, "75 to 100": 9, "100 to 125": 3, "125 to 150": 3, "150 to 175": 1, "175 to 200": 1, "200 to 225": 1, "225 to 250": 3, "over 250": 3}, "percent_of_heat_by_branch": {"1": 17, "2": 14, "3": 19, "4": 2, "5": 4, "6": 4, "7 to 42": 40}, "modes_that_carry_the_most_heat": [{"branch": 3, "at": "q = (0, 1/17, 0)", "equivalent_wavevectors": 2, "frequency_cm-1": 21, "speed_km_per_s": 4.0, "lifetime_ps": 33, "percent_of_heat": 4.5}, {"branch": 3, "at": "q = (1/7, 0, 0)", "equivalent_wavevectors": 2, "frequency_cm-1": 14, "speed_km_per_s": 3.0, "lifetime_ps": 32, "percent_of_heat": 2.6}, {"branch": 3, "at": "q = (1/7, 1/17, 0)", "equivalent_wavevectors": 4, "frequency_cm-1": 26, "speed_km_per_s": 3.6, "lifetime_ps": 11, "percent_of_heat": 2.2}, {"branch": 3, "at": "q = (1/7, 1/17, −1/5)", "equivalent_wavevectors": 4, "frequency_cm-1": 26, "speed_km_per_s": 3.3, "lifetime_ps": 12, "percent_of_heat": 2.1}, {"branch": 1, "at": "q = (0, 1/17, 0)", "equivalent_wavevectors": 2, "frequency_cm-1": 8, "speed_km_per_s": 1.7, "lifetime_ps": 75, "percent_of_heat": 1.9}, {"branch": 3, "at": "q = (0, 1/17, 1/5)", "equivalent_wavevectors": 4, "frequency_cm-1": 25, "speed_km_per_s": 3.2, "lifetime_ps": 10, "percent_of_heat": 1.8}, {"branch": 2, "at": "q = (1/7, 1/17, 0)", "equivalent_wavevectors": 4, "frequency_cm-1": 15, "speed_km_per_s": 2.1, "lifetime_ps": 22, "percent_of_heat": 1.6}, {"branch": 2, "at": "q = (0, 1/17, 0)", "equivalent_wavevectors": 2, "frequency_cm-1": 10, "speed_km_per_s": 2.1, "lifetime_ps": 30, "percent_of_heat": 1.1}], "heat_capacity_weighted_anharmonic_linewidth_percent_of_frequency": 4.1, "cubic_forces_at_classical_thermal_displacements_percent_of_harmonic": 20, "four_phonon_percent_of_heat_carrying_phonons_scattering": 19, "tunnelling_percent_of_conductivity": 15}, "ground_state": {"method": "r²SCAN+rVV10", "program": "dft", "energy_above_hull_meV_per_atom": 84, "magnetic_order": "none"}, "notes_on_the_results": {"notes": ["The direction of the lowest principal value lies 28° from c.", "The lowest value by direction isn't settled, since much of it is tunnelling between modes, which this method overestimates across weakly bound layers or chains. So only the highest counts as a value.", "In r²SCAN+rVV10 the crystal has no gap, or one of under 0.1 eV. Heat that electrons carry, which is most of a good metal's, is left out, and so is their scattering of phonons. In our test, InAs, InSb and black phosphorus, whose calculated gaps are under 0.1 eV, came within 13% of their measured conductivities. Cu, TiC and θ-TaN came within 15% of the lattice's part in published calculations that have that scattering, but W was 4 times as high. Al was about 2 to 3.5 times as high as published even without it. TiN, HfN, TaC and NbC, which were checked for their high values, were 4 to 9 times as high as published lattice parts.", "The conductivity would be 26% higher without four-phonon scattering, and 4% lower in the relaxation-time approximation.", "Our own correction for the longest sound waves, which phono3py's mesh samples poorly, gives 9% of the conductivity.", "The grains' walls are taken to scatter every phonon. The conductivity in grains includes 0.13 W/(m K) of tunnelling, which was calculated again with the walls' scattering added to the modes' widths.", "Tunnelling isn't calculated again for the mean values without four-phonon scattering and with one isotope of each element, but is held at 0.13 W/(m K).", "By the fitted force constants, the lowest optical mode at Γ is 29 cm⁻¹, with 70% of its kinetic energy on Sn (35% on Sn1 and 31% on Sn3), 16% on Se and 14% on S; and the lowest mode of the waves that double the cell, at q = (0, 0, 1/2), is 17 cm⁻¹, moving the atoms mostly along a, with 70% of its kinetic energy on Sn (37% on Sn1 and 29% on Sn3), 17% on Se and 12% on S. Under 40 cm⁻¹ the fit can be off by tens of cm⁻¹, and can hide a weak instability. A mode can be low because its atoms are heavy, so these shares needn't show which atom is held most loosely.", "At 300 K its phonons are strongly damped. Heat then also shifts their frequencies, which is left out, and can change the value by a third or more.", "A separate calculation of its harmonic spectrum, by frozen waves, found no imaginary mode at its own wavevectors.", "The remaining notes are on the crystal's structure and ground state.", "The crystal's relaxation moved far from the starting structure.", "The ground state's bands, in r²SCAN+rVV10, touch or overlap only slightly, and that functional can close a real gap."]}, "run_times": {"this_property": ["Drawing of randomly displaced supercells: 1 s on 4 vCPUs (AMD EPYC).", "r²SCAN+rVV10 single point, 104 runs: from 15 s (42 atoms, 3×3×3 k-mesh) to 2.8 min (56 atoms, 28 k-points) on 16 vCPUs, summing to 79 min.", "phono3py and FourPhonon, phonon Boltzmann transport with three-phonon scattering and randomly sampled four-phonon processes, after a fit of force constants to given forces (14 atoms, 595 three-phonon q-points): 5.2 min on 16 vCPUs (AMD EPYC).", "Together these used 23 vCPU-hours."]}}